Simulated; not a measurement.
{"formula": "C26H20MnN10O4S2", "space_group": "P-1", "property": "refractive index and optical absorption", "method": {"name": "r²SCAN+rVV10 by independent particles, moved to HSE06's gap, without excitons, local fields, phonons or spin–orbit coupling", "program": "dft", "known_error": "We have no test on magnets, and in our tests on 54 other crystals with direct gaps over 1.2 eV, it missed the refractive index measured below the gap by 3% on average."}, "notes": ["The onsets share the error of HSE06's gap. In our tests on eight chalcogenides of divalent manganese, HSE06 missed the measured gap by 0.3 eV on average, and was about 1 eV too narrow in the one oxide.", "Coordinates of k are in the reciprocal axes of the conventional cell.", "The remaining notes are on the crystal's structure and ground state.", "Without a U, the gap in r²SCAN+rVV10 of a compound with moments on an open d shell can be several times too narrow.", "r²SCAN+rVV10 can choose the wrong magnetic order, or give one to a crystal that really has none."], "caution": "Some of these results are doubtful; see the notes after them.", "values": {"refractive_index_at_long_wavelengths": 1.82, "electronic_permittivity": 3.3, "refractive_index_at_589_nm": 1.88, "refractive_index_at_589_nm_by_polarisation": {"at 29° from a": 1.53, "at 20° from b": 1.95, "at 5° from c": 2.11}, "birefringence_at_long_wavelengths": 0.522, "birefringence_at_589_nm": 0.582, "abbe_number": null, "onset_of_direct_absorption_at_1_per_μm_eV": 3.3, "onset_above_band_gap_eV": 1.22, "onset_of_direct_absorption_at_10_per_μm_eV": 4.71, "direct_absorption_at_589_nm_per_μm": 0, "efficiency_of_an_ideal_solar_cell_0.5_μm_thick_by_direct_absorption_percent": 4.0}, "structure": {"cell": {"a": 7.429, "b": 8.452, "c": 11.327, "alpha": 94.24, "beta": 109.17, "gamma": 94.61}, "sites": [["Mn", "1a", 0, 0, 0], ["C", "2i", 0.1264, 0.8431, 0.7769], ["C", "2i", 0.1071, 0.8244, 0.2574], ["C", "2i", 0.1326, 0.6698, 0.0897], ["C", "2i", 0.1628, 0.7059, 0.3358], ["C", "2i", 0.1869, 0.544, 0.16], ["C", "2i", 0.2031, 0.5622, 0.2866], ["C", "2i", 0.2666, 0.437, 0.3658], ["C", "2i", 0.3161, 0.4209, 0.7359], ["C", "2i", 0.3355, 0.3191, 0.5314], ["C", "2i", 0.3394, 0.3985, 0.8595], ["C", "2i", 0.3558, 0.2989, 0.6609], ["C", "2i", 0.4186, 0.1609, 0.7138], ["C", "2i", 0.438, 0.151, 0.8392], ["O", "2i", 0.2814, 0.1435, 0.0966], ["O", "2i", 0.2722, 0.4562, 0.4863], ["N", "2i", 0.116, 0.88, 0.8769], ["N", "2i", 0.0916, 0.8076, 0.136], ["N", "2i", 0.3273, 0.3024, 0.3399], ["N", "2i", 0.372, 0.2257, 0.4471], ["N", "2i", 0.3987, 0.2665, 0.9114], ["H", "2i", 0.0748, 0.9371, 0.2936], ["H", "2i", 0.1226, 0.6633, -0.0082], ["H", "2i", 0.1774, 0.7265, 0.4338], ["H", "2i", 0.2174, 0.4347, 0.1178], ["H", "2i", 0.316, 0.2013, 0.1805], ["H", "2i", 0.2683, 0.5309, 0.6992], ["H", "2i", 0.3447, 0.2, 0.0447], ["H", "2i", 0.3103, 0.4915, 0.9201], ["H", "2i", 0.4518, 0.0639, 0.6593], ["H", "2i", 0.4887, 0.0461, 0.8834], ["S", "2i", 0.1398, 0.7975, 0.6395]], "relaxed_in": "r²SCAN+rVV10", "starting_structure": "a measured one from the Crystallography Open Database"}, "ground_state": {"method": "r²SCAN+rVV10", "program": "dft", "energy_above_hull_meV_per_atom": 257, "magnetic_order": "ferromagnetic", "kind_of_order_is_decided_in_this_method": false}, "notes_on_the_results": {"notes": ["Every transition is moved up by 1.49 eV, which makes the least direct gap 2.13 eV, as in HSE06. The band gap in HSE06 is 2.08 eV, and without phonons nothing is absorbed between the two.", "The transition across r²SCAN+rVV10's least direct gap, at the zone-boundary point k = (0, 0.5, 0), is forbidden or nearly so: its Kane energy 2|p|²/m is under 0.01 eV. The first transition at that point whose mean Kane energy is 1 eV or more lies 2.65 eV higher.", "Direct absorption that is under 1 per μm, but can still matter in a thick piece, begins at the least direct gap of 2.13 eV.", "Some polarisation reaches 1 per μm at 2.26 eV, but from 2.69 to 3.23 eV none does, and only at 3.64 eV do they all. The first polarisation lies at 43° from c and the last at 54° from c, 59° apart. In between, the strongest absorption falls back to 0.00 per μm, at 2.86 eV.", "Up to 9 eV, the mean ε₂, smoothed by 0.1 eV, has 6 peaks, of which the lowest in energy and the most prominent are 0.39 at 3.7 eV, 5.0 at 4.9 eV, 2.5 at 6.0 eV and 5.6 at 7.0 eV.", "The mean index rises by 0.0485 from 656 to 486 nm, for an Abbe number of 18.2, which doesn't count, since the crystal absorbs at or near those wavelengths.", "Sunlight (AM1.5G) offers 12.9 mA/cm² above the band gap of 2.08 eV, of which a film 500 nm thick on a mirror, with no reflection at its front, absorbs 2.5 by direct transitions. With only the radiative loss of a perfect absorber with that gap, a film's efficiency would be 4.0%. That is as uncertain as the absorption near the edge.", "The shift exceeds the gap that it corrects, so the strength of the absorption near the edge is uncertain. Where that absorption is strong, the index is uncertain too, even at long wavelengths. In a magnet one shift for all transitions is crude, and those within an ion's own shell, which colour many such crystals, are missing.", "A weaker band lies below the main absorption, and the onset at 1 per μm may be either's.", "The remaining notes are on the crystal's structure and ground state.", "Its volume ends 8% smaller and its cell's a ends 7% shorter than in the measured structure from which it began. The calculation leaves out thermal and zero-point expansion.", "The magnetic order is undecided, since the lowest states are too close to rank with confidence. The spins lie 7.4 Å or more apart and hardly couple, so they would be paramagnetic at all but the lowest temperatures."]}, "run_times": {"this_property": ["HSE06 single point with band energies (63 atoms, 12 k-points, bands at 6 k-points, spin-polarised): 70 s on 32 vCPUs (Intel Xeon).", "r²SCAN+rVV10 single point with independent-particle optics (63 atoms, 72 k-points, 36-point k-mesh for the optics, 277 bands, k·p interpolation between the k-points, spin-polarised): 2.2 min on 16 vCPUs (AMD EPYC).", "r²SCAN+rVV10 single point with independent-particle optics (63 atoms, 72 k-points, 1 k-point for the optics, 81 empty bands, spin-polarised): 3.0 min on 16 vCPUs (Intel Xeon).", "Together these used 2.0 vCPU-hours."]}}